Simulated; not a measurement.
{"material": "amorphous Ga₀.₇Sc₀.₃O₁.₂₉N₀.₁₄ on Si", "family": "amorphous insulators on silicon, germanium and other cubic channels", "design": {"channel": "Si", "host": "Ga", "guest": "Sc", "share": 0.3, "nitrogen": 0.1}, "what": "one cell of amorphous Ga₀.₇Sc₀.₃O₁.₂₉N₀.₁₄", "formula": "Ga34Sc15N7O63", "method": "Quenched from the melt with the learned potential PET-MAD, which also gave the vibrations, and relaxed with its cell in r²SCAN (our DFT code). The gap with vibrations is from one snapshot, so its difference from the gap at rest is noisy. A gap is at Γ. It passes over one filled level for every 20 anions, and up to as many empty ones that are spread over fewer than ten atoms. The optical permittivity is from r²SCAN in VASP.", "check_against_measurements": {"summary": "This method failed its check, against internal photoemission from one group on 12 channels and photoemission from seven groups on silicon. Between channels, a change in the insulator's conduction edge over the channel's valence edge was 0.68 eV off (root mean square), where 0.5 was allowed and predicting no change gives 0.70. A change of insulator was 0.69 eV off for electrons, against 0.64, and 0.87 for holes, against 0.92. Without silica, both were about twice as far off as predicting no change. Against internal photoemission, the conduction edges of insulators other than silica lay 0.5 eV too low on silicon, on average, and 0.5 eV too high on germanium. Barriers for holes were 0.7 eV too high on average, and Al₂O₃'s and HfO₂'s on silicon 0.9 to 2.3 eV too high. Nine of the alloy channels weren't compared, SiGe among them. The channel's gap, which the barrier for electrons subtracts, is unchecked, as are the density, the permittivity and the bonds.", "properties": {}}, "caveats": ["By our own rule, a cell is partly crystallised if its cations' strongest Bragg peak is over half a perfect crystal's. Glassy ones have 0.15 to 0.4 of it, and some lie between.", "The hybrid's gaps of these glasses can miss those of real films by about 2 eV either way. Silica's is 9.9 eV against a measured 8.9 (Afanas'ev and Stesmans, 2000)."], "quench_ps": 15.0, "partly_crystallised": false, "density_g_cm3": 4.619, "optical_permittivity_zz": 3.827, "gap_ev": {"r2scan": 3.017, "hse06": 4.059, "dielectric_dependent_pbe0": 4.9, "dielectric_dependent_pbe0_with_vibrations": 4.795}, "cations": {"Ga": {"anions_around": 4.206, "median_bond_angstrom": 1.882}, "Sc": {"anions_around": 5.8, "median_bond_angstrom": 2.117}}, "largest_force_left_ev_angstrom": 0.022, "structure_from_learned_potential": {"lattice_angstrom": [[11.438, 0.0, 0.0], [0.0, 11.438, 0.0], [0.0, 0.0, 11.438]], "sites_fractional": [["Ga", 0.6251, 0.4293, 0.4083], ["N", 0.4507, 0.2522, 0.7013], ["Ga", 0.3699, 0.581, 0.6633], ["O", 0.8437, 0.873, 0.5578], ["O", 0.4453, 0.2057, 0.9597], ["O", 0.0764, 0.5569, 0.5701], ["O", 0.8755, 0.2358, 0.2784], ["Ga", 0.4347, 0.6334, 0.906], ["O", 0.5553, 0.8785, 0.2061], ["Ga", 0.583, 0.1323, 0.3887], ["O", 0.2968, 0.637, 0.0104], ["Sc", 0.5723, 0.9087, 0.8381], ["O", 0.3957, 0.2496, 0.4318], ["N", 0.2146, 0.5819, 0.3169], ["Sc", 0.4042, 0.9685, 0.1741], ["O", 0.86, 0.2331, 0.7775], ["O", 0.4767, 0.5233, 0.7724], ["O", 0.676, 0.1181, 0.1161], ["O", 0.4331, 0.6618, 0.5239], ["O", 0.561, 0.3608, 0.1664], ["O", 0.4815, 0.5069, 0.9998], ["O", 0.7091, 0.554, 0.3734], ["O", 0.5805, 0.4099, 0.5606], ["O", 0.6702, 0.6412, 0.669], ["O", 0.1058, 0.8591, 0.694], ["Ga", 0.9011, 0.8755, 0.4074], ["Sc", 0.9709, 0.3916, 0.0747], ["O", 0.7158, 0.0899, 0.6407], ["Ga", 0.9465, 0.8021, 0.163], ["Ga", 0.5308, 0.5222, 0.154], ["Sc", 0.98, 0.5171, 0.7266], ["Sc", 0.9606, 0.6341, 0.979], ["Sc", 0.7032, 0.9613, 0.2027], ["O", 0.203, 0.1062, 0.3007], ["Sc", 0.492, 0.7866, 0.3335], ["O", 0.0882, 0.5266, 0.0632], ["Ga", 0.1971, 0.5268, 0.947], ["Ga", 0.0623, 0.6057, 0.4141], ["O", 0.647, 0.368, 0.8572], ["O", 0.0114, 0.7576, 0.4537], ["O", 0.1271, 0.3575, 0.4229], ["Ga", 0.9792, 0.7939, 0.612], ["Ga", 0.5758, 0.1172, 0.9916], ["O", 0.9695, 0.0246, 0.4009], ["Ga", 0.1874, 0.7674, 0.8096], ["O", 0.7884, 0.6638, 0.9171], ["N", 0.7191, 0.0381, 0.3768], ["O", 0.078, 0.8661, 0.2343], ["Ga", 0.9701, 0.3456, 0.3604], ["O", 0.821, 0.4529, 0.7114], ["Ga", 0.8047, 0.5621, 0.247], ["O", 0.3006, 0.3288, 0.2004], ["O", 0.6605, 0.6207, 0.1486], ["O", 0.7413, 0.8674, 0.0485], ["Ga", 0.1898, 0.4177, 0.2799], ["Ga", 0.9593, 0.2404, 0.6483], ["Ga", 0.3351, 0.1332, 0.6915], ["Ga", 0.564, 0.1273, 0.6913], ["Ga", 0.3586, 0.5511, 0.4132], ["Ga", 0.1599, 0.4136, 0.5718], ["N", 0.9973, 0.816, 0.0035], ["O", 0.9746, 0.0772, 0.6642], ["Ga", 0.2866, 0.671, 0.1744], ["Ga", 0.0708, 0.0207, 0.2796], ["Ga", 0.8095, 0.3576, 0.8656], ["O", 0.517, 0.0676, 0.5245], ["O", 0.6216, 0.8012, 0.4444], ["O", 0.9052, 0.2616, 0.4971], ["O", 0.2682, 0.0537, 0.0764], ["O", 0.932, 0.4627, 0.9074], ["O", 0.0372, 0.0716, 0.1225], ["O", 0.4344, 0.6391, 0.2369], ["N", 0.3171, 0.4637, 0.5608], ["O", 0.9035, 0.6493, 0.1523], ["O", 0.4421, 0.0215, 0.7638], ["O", 0.7681, 0.8782, 0.8065], ["O", 0.4653, 0.1254, 0.2666], ["O", 0.9191, 0.6877, 0.7125], ["Sc", 0.1871, 0.1985, 0.1429], ["Ga", 0.1573, 0.2802, 0.8329], ["O", 0.6509, 0.0822, 0.8495], ["Sc", 0.3373, 0.0737, 0.4221], ["Sc", 0.6488, 0.4697, 0.7083], ["Sc", 0.1544, 0.9064, 0.0637], ["O", 0.071, 0.3308, 0.2107], ["O", 0.3804, 0.9174, 0.3524], ["Sc", 0.7296, 0.2817, 0.1774], ["Sc", 0.6749, 0.9494, 0.5367], ["O", 0.4699, 0.4519, 0.3487], ["O", 0.8344, 0.8531, 0.2663], ["O", 0.2323, 0.8888, 0.9033], ["O", 0.2908, 0.8288, 0.1466], ["O", 0.9502, 0.509, 0.3466], ["O", 0.2664, 0.3971, 0.8814], ["O", 0.8444, 0.2642, 0.0162], ["O", 0.0831, 0.2558, 0.9824], ["O", 0.5517, 0.7446, 0.9199], ["Ga", 0.1235, 0.0278, 0.6915], ["Ga", 0.4315, 0.338, 0.562], ["O", 0.8185, 0.4305, 0.1564], ["O", 0.6502, 0.2777, 0.3575], ["Sc", 0.3371, 0.04, 0.9142], ["N", 0.2104, 0.1258, 0.8016], ["Ga", 0.8103, 0.0779, 0.7731], ["O", 0.9031, 0.0372, 0.9035], ["Ga", 0.5732, 0.7285, 0.578], ["Ga", 0.6766, 0.7179, 0.0247], ["Ga", 0.9563, 0.1488, 0.0028], ["Ga", 0.845, 0.1389, 0.4049], ["N", 0.0779, 0.3466, 0.6995], ["O", 0.3288, 0.6913, 0.7736], ["O", 0.5794, 0.8593, 0.6698], ["O", 0.2446, 0.0611, 0.5752], ["Ga", 0.7706, 0.7203, 0.7646], ["Sc", 0.4652, 0.3632, 0.8879], ["O", 0.4866, 0.9762, 0.9977], ["Ga", 0.8637, 0.8849, 0.9409], ["Ga", 0.4446, 0.2972, 0.2716], ["O", 0.1051, 0.626, 0.8446]]}, "structure_after_r2scan": {"lattice_angstrom": [[11.356, -0.042, -0.085], [-0.042, 11.526, -0.052], [-0.085, -0.052, 11.402]], "sites_fractional": [["Ga", 0.6265, 0.4298, 0.4093], ["N", 0.451, 0.252, 0.7015], ["Ga", 0.3695, 0.5806, 0.6631], ["O", 0.8449, 0.8737, 0.5557], ["O", 0.4465, 0.2058, 0.9581], ["O", 0.0788, 0.5566, 0.5708], ["O", 0.8744, 0.2332, 0.278], ["Ga", 0.4345, 0.6322, 0.9062], ["O", 0.554, 0.8782, 0.2057], ["Ga", 0.5836, 0.1339, 0.3884], ["O", 0.2969, 0.6384, 0.0093], ["Sc", 0.5732, 0.9085, 0.8382], ["O", 0.3974, 0.2501, 0.4306], ["N", 0.2155, 0.5808, 0.3174], ["Sc", 0.4042, 0.97, 0.175], ["O", 0.8611, 0.2339, 0.7784], ["O", 0.4755, 0.5228, 0.7732], ["O", 0.6774, 0.1179, 0.1167], ["O", 0.4303, 0.6622, 0.5245], ["O", 0.561, 0.3617, 0.1642], ["O", 0.481, 0.5075, 0.0003], ["O", 0.7117, 0.5524, 0.3733], ["O", 0.5811, 0.4106, 0.5607], ["O", 0.6668, 0.6426, 0.6703], ["O", 0.104, 0.8592, 0.6946], ["Ga", 0.9048, 0.8752, 0.4067], ["Sc", 0.9716, 0.3915, 0.0743], ["O", 0.7153, 0.0891, 0.6408], ["Ga", 0.946, 0.8024, 0.1641], ["Ga", 0.5319, 0.5227, 0.1553], ["Sc", 0.9799, 0.5174, 0.7254], ["Sc", 0.961, 0.6327, 0.9818], ["Sc", 0.7021, 0.9617, 0.2013], ["O", 0.2036, 0.1084, 0.3], ["Sc", 0.4888, 0.7877, 0.3321], ["O", 0.0912, 0.526, 0.0654], ["Ga", 0.1975, 0.5262, 0.947], ["Ga", 0.0642, 0.6046, 0.4143], ["O", 0.6466, 0.3698, 0.8572], ["O", 0.0108, 0.7548, 0.4536], ["O", 0.128, 0.3567, 0.4224], ["Ga", 0.9772, 0.7916, 0.6117], ["Ga", 0.5768, 0.1177, 0.9904], ["O", 0.9702, 0.025, 0.4014], ["Ga", 0.1862, 0.7662, 0.8098], ["O", 0.7881, 0.6615, 0.9182], ["N", 0.7178, 0.0385, 0.3767], ["O", 0.0781, 0.8697, 0.2354], ["Ga", 0.9701, 0.3435, 0.3601], ["O", 0.8204, 0.4521, 0.7104], ["Ga", 0.8073, 0.561, 0.2474], ["O", 0.3006, 0.3294, 0.2005], ["O", 0.6633, 0.6205, 0.1484], ["O", 0.7404, 0.8674, 0.0472], ["Ga", 0.1894, 0.4177, 0.2794], ["Ga", 0.9593, 0.241, 0.649], ["Ga", 0.3335, 0.1348, 0.6926], ["Ga", 0.563, 0.1264, 0.6909], ["Ga", 0.3588, 0.5489, 0.4145], ["Ga", 0.1603, 0.4131, 0.572], ["N", 0.9964, 0.8151, 0.0045], ["O", 0.972, 0.0784, 0.6653], ["Ga", 0.286, 0.67, 0.1741], ["Ga", 0.0701, 0.0233, 0.2794], ["Ga", 0.8091, 0.3576, 0.8649], ["O", 0.5167, 0.0688, 0.5229], ["O", 0.62, 0.8011, 0.4446], ["O", 0.9056, 0.261, 0.4973], ["O", 0.2679, 0.0532, 0.0758], ["O", 0.9317, 0.4632, 0.9083], ["O", 0.0356, 0.0737, 0.1231], ["O", 0.4359, 0.6401, 0.2351], ["N", 0.3185, 0.4621, 0.5601], ["O", 0.908, 0.6489, 0.1558], ["O", 0.4408, 0.0223, 0.7632], ["O", 0.7677, 0.8751, 0.8063], ["O", 0.4658, 0.1264, 0.2648], ["O", 0.9177, 0.6859, 0.7108], ["Sc", 0.1879, 0.1981, 0.1429], ["Ga", 0.1573, 0.28, 0.8338], ["O", 0.6529, 0.0807, 0.8498], ["Sc", 0.338, 0.0748, 0.4235], ["Sc", 0.6477, 0.4721, 0.7096], ["Sc", 0.1548, 0.9061, 0.0642], ["O", 0.0696, 0.3291, 0.2102], ["O", 0.3807, 0.9208, 0.3516], ["Sc", 0.7289, 0.2822, 0.1768], ["Sc", 0.6755, 0.9489, 0.5359], ["O", 0.4707, 0.4535, 0.3471], ["O", 0.834, 0.8546, 0.2655], ["O", 0.2318, 0.8879, 0.9037], ["O", 0.29, 0.8272, 0.1478], ["O", 0.951, 0.506, 0.3474], ["O", 0.2669, 0.3971, 0.8827], ["O", 0.8433, 0.2646, 0.0154], ["O", 0.083, 0.2556, 0.9824], ["O", 0.5511, 0.7451, 0.9193], ["Ga", 0.1218, 0.027, 0.6904], ["Ga", 0.4321, 0.3375, 0.563], ["O", 0.8196, 0.4297, 0.1563], ["O", 0.6487, 0.2792, 0.3564], ["Sc", 0.3364, 0.0386, 0.9134], ["N", 0.2093, 0.1265, 0.8017], ["Ga", 0.8128, 0.0791, 0.7721], ["O", 0.9045, 0.0367, 0.9036], ["Ga", 0.5714, 0.7304, 0.5779], ["Ga", 0.6765, 0.7173, 0.0249], ["Ga", 0.955, 0.1503, 0.0031], ["Ga", 0.846, 0.1374, 0.4045], ["N", 0.0789, 0.3473, 0.6995], ["O", 0.327, 0.6902, 0.7729], ["O", 0.5778, 0.8619, 0.6685], ["O", 0.2425, 0.061, 0.5746], ["Ga", 0.771, 0.719, 0.7665], ["Sc", 0.4653, 0.3628, 0.8892], ["O", 0.4873, 0.9775, 0.9971], ["Ga", 0.8637, 0.8864, 0.9413], ["Ga", 0.4466, 0.2979, 0.2713], ["O", 0.1036, 0.6252, 0.846]]}, "run_times": ["r²SCAN and HSE06 on the channel's crystal in our DFT code (8 atoms): 26 s on 16 vCPUs (Intel Xeon).", "melt, quench and vibrations of the glass with PET-MAD, 6 runs (119 atoms): 2,604 to 2,888 s each on 4 vCPUs (AMD EPYC).", "r²SCAN relaxation of the glass in our DFT code, 6 runs (119 atoms): 227 to 955 s each on 16 vCPUs (AMD EPYC, Intel Xeon).", "levels of the glass in our DFT code, once with HSE06 and twice with dielectric-dependent PBE0, 6 runs (119 atoms): 336 to 1,006 s each on 16 vCPUs (AMD EPYC, Intel Xeon).", "melt and quench of the insulator on the channel with PET-MAD, 10 runs (232 atoms): 1,165 to 1,618 s each on 16 vCPUs (AMD EPYC).", "r²SCAN relaxation of the stack in our DFT code, 10 runs (232 atoms): 124 to 445 s each on 16 vCPUs (AMD EPYC, Intel Xeon)."]}